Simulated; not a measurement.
{"material": "YNi₃ on AlN(000-1)", "family": "contacts to nitride semiconductors", "design": {"semiconductor": "AlN", "face": "(000-1)", "contact": "YNi3"}, "name": "YNi₃ on AlN(000-1)", "semiconductor": "AlN", "semiconductor_face": "(000-1)", "contact": "YNi3", "contact_structure": "relaxed from COD 2310248", "contact_space_group": "R-3m", "spin": "none, so any magnetic order is left out", "terminating_element": null, "segregated_element": null, "method": "Periodic cells of alternating semiconductor and contact, each with two interfaces and its own orientation of the contact, which takes the strain. The learned potential PET-MAD chose each cell's endings and arrangement. Our DFT code then relaxed all but the semiconductor's middle in r²SCAN (PAW, 480 eV). A barrier joins r²SCAN's Fermi level to the bulk's HSE06 band edges through the electrostatic potential in that middle, with spin–orbit coupling in the valence edge. It is the named face's, and the interface energy is the mean of that face's and the opposite one's. The interface energy is against the bulk semiconductor and the strained contact, whose strain energy is the learned potential's, at the chemical potentials given, which are in the middle of any range that is left free, and against the pure element for any added atoms. That with no reservoir has each cell at the potentials that favour it least, of those that the two crystals allow. A relaxation has settled once its forces are under 0.12 eV/Å and the next step promises under 0.03 eV, or once they are under 0.35 eV/Å and two steps have gained under 0.03 eV.", "check_against_measurements": {"summary": "This method failed its comparison with measurements on such contacts. Against published electron barriers of 13 contacts on GaN and AlN, it was 1.16 eV off (root mean square), though studies of n-type and p-type layers differ by more than that among themselves. Within one study, the difference between two contacts was 1.00 eV off, which is worse than the 0.42 eV of predicting none. AlGaN₂, BN, most compounds and interface energies are unchecked. That comparison came before the search was made to favour stoichiometric faces, and a rerun of most of its cases was still worse than predicting none. The calculated gaps of GaN and AlN are 3.15 and 5.61 eV, against a measured 3.43 (Liu et al., MRS Proceedings) and 6.02 (Physical Review B 82, 075208, 2010). So these values are this method's, and aren't known to be a real contact's.", "properties": {}}, "notes": ["with one cell, the barrier is that of the arrangement found, and another search could give a different one", "on this polar face the barrier is rough, as the potential's slope in the semiconductor's middle is followed in a straight line to the face", "every interface is clean and at 0 K; the search lets the outer 3 to 4 Å of each crystal mix, which for a reactive metal can take up most or all of the contact, as that may be only 11 Å thick", "the search is short and can miss the lowest arrangement, and the barriers have no image lowering or band bending", "the k-mesh is shifted to leave out the zone's centre, so states at a band's very edge aren't sampled; a negative barrier means that the Fermi level lies in the band, and its size is rough", "VASP supplied the band edges' small steps from the k-mesh to the true extrema, and the spin–orbit shift", "in choosing the cells, any more or less N than a stoichiometric face has was priced at whichever end of the semiconductor's range of chemical potentials favours it least", "the search could add or remove outer atoms, so the element that meets the contact needn't be the one that usually ends this face"], "electron_barrier_eV": 2.62, "hole_barrier_eV": 2.98, "hse06_band_gap_eV": 5.61, "interface_energy_J_per_m2": 1.69, "interface_energy_with_no_reservoir_J_per_m2": 1.88, "values_are": "means over the cells", "cells_without_a_result": 0, "barrier_standard_error_eV": 0.27, "barrier_standard_error_is": "from the 0.27 eV by which such a contact's cells usually scatter", "chemical_potentials_against_the_elements_eV": {"Al": -1.63, "N": -1.63, "Y": -0.72, "Ni": -0.24}, "cells": [{"contact_face": "(0001)", "contact_strains_percent": [-3.8, -3.8], "area_angstrom2": 58.5, "formula": "Al63N63Ni51Y19", "electron_barrier_eV": 2.62, "hole_barrier_eV": 2.98, "interface_energy_J_per_m2": 1.69, "rough_electron_barrier_at_the_opposite_face_eV": 2.88, "k_mesh": [4, 4, 1], "largest_force_eV_per_angstrom": 0.022, "relaxation_settled": true, "thickest_mixed_layer_angstrom": 0.0, "contact_atoms": 70, "contact_atoms_over_3.6_angstrom_from_the_semiconductors": 53, "structure_from_the_learned_potential": {"lattice_angstrom": [[6.212, 5.38, 0.0], [-7.765, 2.69, 0.0], [-2.69, -1.039, 39.373]], "species": ["Y", "Y", "Y", "Ni", "Ni", "Ni", "Y", "Y", "Y", "Ni", "Ni", "Ni", "Ni", "Ni", "Ni", "Ni", "Ni", "Ni", "Al", "Al", "Al", "Al", "Al", "Al", "Al", "N", "N", "N", "N", "N", "N", "N", "Al", "Al", "Al", "Al", "Al", "Al", "Al", "N", "N", "N", "N", "N", "N", "N", "Al", "Al", "Al", "Al", "Al", "Al", "Al", "N", "N", "N", "N", "N", "N", "N", "Al", "Al", "Al", "Al", "Al", "Al", "Al", "N", "N", "N", "N", "N", "N", "N", "Al", "Al", "Al", "Al", "Al", "Al", "Al", "N", "N", "N", "N", "N", "N", "N", "Al", "Al", "Al", "Al", "Al", "Al", "Al", "N", "N", "N", "N", "N", "N", "N", "Al", "Al", "Al", "Al", "Al", "Al", "Al", "N", "N", "N", "N", "N", "N", "N", "Al", "Al", "Al", "Al", "Al", "Al", "Al", "N", "N", "N", "N", "N", "N", "N", "Al", "Al", "Al", "Al", "Al", "Al", "Al", "N", "N", "N", "N", "N", "N", "N", "Y", "Ni", "Ni", "Ni", "Y", "Y", "Y", "Ni", "Ni", "Ni", "Ni", "Ni", "Ni", "Ni", "Ni", "Ni", "Y", "Y", "Y", "Ni", "Ni", "Ni", "Y", "Y", "Y", "Ni", "Ni", "Ni", "Ni", "Ni", "Ni", "Ni", "Ni", "Ni", "Ni", "Ni", "Ni", "Y", "Y", "Y", "Ni", "Ni", "Ni", "Ni", "Ni", "Ni", "Ni", "Ni", "Ni", "Ni", "Ni", "Ni"], "cartesian_positions_angstrom": [[-2.039, 7.188, -15.252], [-3.65, 2.697, -15.25], [1.042, 3.55, -15.251], [-6.21, 3.582, -14.728], [3.11, 5.375, -14.562], [-1.55, 4.477, -14.413], [-4.071, 5.434, -13.723], [-1.114, 1.819, -13.716], [0.537, 6.183, -13.715], [-4.931, 3.14, -12.71], [1.303, 2.219, -12.707], [-7.229, 2.696, -12.705], [2.08, 4.44, -12.444], [-3.396, 1.356, -12.444], [4.434, 4.95, -12.444], [-2.662, 3.612, -12.26], [-1.748, 5.874, -12.264], [-0.242, 3.951, -12.255], [-4.636, 2.688, -10.315], [1.543, 2.71, -10.316], [-1.566, 8.048, -10.312], [3.107, 5.379, -10.28], [-1.562, 2.699, -10.246], [-3.091, 5.382, -10.245], [-0.004, 5.366, -10.244], [-6.212, 3.585, -9.712], [1.54, 6.275, -9.681], [3.114, 3.575, -9.682], [-1.547, 0.908, -9.68], [-0.007, 3.576, -9.644], [-3.111, 3.597, -9.644], [-1.54, 6.274, -9.64], [-6.212, 3.587, -7.782], [1.552, 6.28, -7.754], [-1.549, 0.896, -7.753], [3.103, 3.583, -7.754], [-0.0, 3.582, -7.729], [-3.11, 3.588, -7.729], [-1.55, 6.278, -7.727], [3.106, 5.379, -7.188], [-4.665, 2.69, -7.181], [1.556, 2.684, -7.181], [0.004, 0.005, -7.18], [0.005, 5.378, -7.171], [-1.556, 2.686, -7.172], [-3.108, 5.383, -7.172], [-4.662, 2.69, -5.269], [-3.107, 5.382, -5.262], [-1.554, 2.687, -5.262], [0.003, 5.379, -5.262], [0.003, 0.003, -5.268], [1.555, 2.686, -5.269], [3.107, 5.379, -5.272], [-6.212, 3.586, -4.684], [3.104, 3.587, -4.687], [-3.108, 3.586, -4.688], [-1.552, 6.277, -4.688], [-1.553, 0.894, -4.687], [0.001, 3.584, -4.688], [1.555, 6.276, -4.687], [-6.212, 3.586, -2.781], [3.106, 3.586, -2.781], [-3.106, 3.586, -2.781], [-1.553, 6.276, -2.781], [-1.553, 0.897, -2.781], [0.0, 3.586, -2.781], [1.553, 6.276, -2.781], [-4.659, 2.69, -2.193], [-3.106, 5.38, -2.193], [-1.553, 2.69, -2.193], [0.0, 5.38, -2.193], [0.0, 0.0, -2.193], [1.553, 2.69, -2.193], [3.106, 5.38, -2.193], [-4.659, 2.69, -0.294], [-3.106, 5.38, -0.294], [-1.553, 2.69, -0.294], [0.0, 5.38, -0.294], [0.0, 0.0, -0.294], [1.553, 2.69, -0.294], [3.106, 5.38, -0.294], [-6.212, 3.586, 0.294], [3.106, 3.586, 0.294], [-3.106, 3.586, 0.294], [-1.553, 6.276, 0.294], [-1.553, 0.897, 0.294], [0.0, 3.586, 0.294], [1.553, 6.276, 0.294], [-6.212, 3.586, 2.193], [3.106, 3.586, 2.193], [-3.106, 3.586, 2.193], [-1.553, 6.276, 2.193], [-1.553, 0.897, 2.193], [0.0, 3.586, 2.193], [1.553, 6.276, 2.193], [-4.659, 2.69, 2.781], [-3.106, 5.38, 2.781], [-1.553, 2.69, 2.781], [0.0, 5.38, 2.781], [0.0, 0.0, 2.781], [1.553, 2.69, 2.781], [3.106, 5.38, 2.781], [-4.654, 2.692, 4.672], [-3.109, 5.38, 4.677], [-1.553, 2.69, 4.681], [0.001, 5.376, 4.677], [-0.001, 0.001, 4.678], [1.557, 2.692, 4.674], [3.108, 5.377, 4.674], [-6.207, 3.589, 5.269], [3.104, 3.587, 5.29], [-3.107, 3.59, 5.285], [-1.555, 6.274, 5.269], [-1.558, 0.895, 5.279], [0.005, 3.58, 5.281], [1.556, 6.278, 5.268], [1.56, 6.274, 7.149], [-1.559, 6.277, 7.153], [-6.202, 3.596, 7.151], [-1.572, 0.903, 7.172], [0.008, 3.564, 7.176], [-3.099, 3.599, 7.182], [3.104, 3.584, 7.191], [0.007, 0.011, 7.726], [0.006, 5.379, 7.731], [-1.556, 2.691, 7.771], [-4.663, 2.684, 7.776], [-3.101, 5.392, 7.794], [3.088, 5.377, 7.798], [1.562, 2.673, 7.813], [-0.006, 5.332, 9.578], [-0.026, 0.034, 9.575], [-4.617, 2.704, 9.642], [-1.556, 2.685, 9.677], [-3.077, 5.404, 9.706], [3.09, 5.373, 9.707], [1.563, 2.678, 9.734], [-1.552, 0.892, 10.232], [-0.013, 3.591, 10.244], [-1.51, 6.32, 10.25], [-3.093, 3.598, 10.265], [3.123, 3.581, 10.324], [1.519, 6.28, 10.354], [-6.212, 3.537, 10.362], [-0.138, 7.025, 11.922], [2.939, 3.522, 12.26], [1.387, 1.476, 12.312], [2.168, 6.002, 12.323], [4.786, 5.677, 12.426], [-3.593, 3.647, 12.474], [0.237, 3.857, 12.498], [2.722, 4.786, 14.324], [2.006, 2.519, 14.341], [-2.734, 1.666, 14.356], [-3.442, 5.721, 14.366], [-0.356, 2.06, 14.401], [-1.139, 6.089, 14.427], [-6.604, 2.974, 14.427], [1.175, 6.573, 14.445], [-1.866, 3.878, 14.528], [0.468, 4.333, 15.827], [-4.271, 3.445, 15.801], [5.059, 5.227, 15.792], [0.949, 1.654, 16.547], [2.493, 6.122, 16.544], [-2.187, 5.233, 16.556], [-0.112, 7.022, 17.245], [3.023, 3.436, 17.258], [-1.653, 2.543, 17.238], [-5.531, 3.888, 18.666], [3.78, 5.688, 18.665], [-0.878, 4.78, 18.663], [0.682, 2.994, 18.666], [-3.986, 2.098, 18.655], [-2.43, 6.575, 18.675], [-0.097, 0.757, 18.659], [1.452, 5.234, 18.666], [-3.207, 4.33, 18.676], [0.42, 4.339, 20.672], [-4.241, 3.437, 20.686], [5.079, 5.239, 20.646], [-0.109, 7.028, 20.681], [3.014, 3.451, 20.685], [-1.645, 2.536, 20.68], [0.972, 1.661, 20.684], [2.46, 6.158, 20.683], [-2.172, 5.196, 20.687], [-0.877, 4.778, 22.7], [-5.528, 3.895, 22.732], [3.774, 5.686, 22.633], [1.449, 5.24, 22.699], [-3.203, 4.33, 22.731], [-0.092, 0.758, 22.635], [0.686, 2.995, 22.699], [-3.99, 2.098, 22.732], [-2.426, 6.571, 22.633]]}, "structure_relaxed_in_r2scan": {"lattice_angstrom": [[6.212, 5.38, 0.0], [-7.765, 2.69, 0.0], [-2.689, -1.044, 39.418]], "species": ["Y", "Y", "Y", "Ni", "Ni", "Ni", "Y", "Y", "Y", "Ni", "Ni", "Ni", "Ni", "Ni", "Ni", "Ni", "Ni", "Ni", "Al", "Al", "Al", "Al", "Al", "Al", "Al", "N", "N", "N", "N", "N", "N", "N", "Al", "Al", "Al", "Al", "Al", "Al", "Al", "N", "N", "N", "N", "N", "N", "N", "Al", "Al", "Al", "Al", "Al", "Al", "Al", "N", "N", "N", "N", "N", "N", "N", "Al", "Al", "Al", "Al", "Al", "Al", "Al", "N", "N", "N", "N", "N", "N", "N", "Al", "Al", "Al", "Al", "Al", "Al", "Al", "N", "N", "N", "N", "N", "N", "N", "Al", "Al", "Al", "Al", "Al", "Al", "Al", "N", "N", "N", "N", "N", "N", "N", "Al", "Al", "Al", "Al", "Al", "Al", "Al", "N", "N", "N", "N", "N", "N", "N", "Al", "Al", "Al", "Al", "Al", "Al", "Al", "N", "N", "N", "N", "N", "N", "N", "Al", "Al", "Al", "Al", "Al", "Al", "Al", "N", "N", "N", "N", "N", "N", "N", "Y", "Ni", "Ni", "Ni", "Y", "Y", "Y", "Ni", "Ni", "Ni", "Ni", "Ni", "Ni", "Ni", "Ni", "Ni", "Y", "Y", "Y", "Ni", "Ni", "Ni", "Y", "Y", "Y", "Ni", "Ni", "Ni", "Ni", "Ni", "Ni", "Ni", "Ni", "Ni", "Ni", "Ni", "Ni", "Y", "Y", "Y", "Ni", "Ni", "Ni", "Ni", "Ni", "Ni", "Ni", "Ni", "Ni", "Ni", "Ni", "Ni"], "cartesian_positions_angstrom": [[-2.05, 7.18, -15.29], [-3.652, 2.699, -15.296], [1.03, 3.547, -15.297], [-6.217, 3.583, -14.731], [3.1, 5.37, -14.566], [-1.556, 4.471, -14.456], [-4.082, 5.429, -13.736], [-1.121, 1.812, -13.733], [0.528, 6.184, -13.754], [-4.94, 3.132, -12.721], [1.299, 2.209, -12.706], [-7.236, 2.695, -12.712], [2.059, 4.449, -12.455], [-3.404, 1.349, -12.448], [4.421, 4.936, -12.455], [-2.661, 3.597, -12.322], [-1.758, 5.866, -12.319], [-0.25, 3.956, -12.316], [-4.63, 2.691, -10.317], [1.532, 2.713, -10.315], [-1.563, 8.041, -10.316], [3.106, 5.379, -10.296], [-1.564, 2.708, -10.28], [-3.084, 5.381, -10.276], [-0.008, 5.364, -10.28], [-6.211, 3.585, -9.707], [1.539, 6.278, -9.68], [3.111, 3.572, -9.684], [-1.543, 0.908, -9.685], [-0.008, 3.578, -9.635], [-3.114, 3.598, -9.637], [-1.539, 6.276, -9.634], [-6.211, 3.586, -7.792], [1.55, 6.279, -7.771], [-1.548, 0.898, -7.773], [3.106, 3.582, -7.772], [-0.002, 3.584, -7.744], [-3.108, 3.59, -7.745], [-1.548, 6.277, -7.743], [3.107, 5.38, -7.188], [-4.664, 2.69, -7.174], [1.556, 2.685, -7.175], [0.003, 0.005, -7.174], [0.005, 5.378, -7.162], [-1.557, 2.687, -7.165], [-3.107, 5.384, -7.164], [-4.662, 2.69, -5.273], [-3.107, 5.382, -5.267], [-1.554, 2.687, -5.267], [0.003, 5.38, -5.266], [0.002, 0.004, -5.274], [1.555, 2.687, -5.274], [3.106, 5.38, -5.28], [-6.212, 3.587, -4.678], [3.105, 3.589, -4.681], [-3.108, 3.587, -4.681], [-1.552, 6.278, -4.681], [-1.554, 0.895, -4.681], [0.001, 3.584, -4.681], [1.556, 6.277, -4.681], [-6.212, 3.586, -2.781], [3.106, 3.586, -2.781], [-3.106, 3.586, -2.781], [-1.553, 6.276, -2.781], [-1.553, 0.897, -2.781], [0.0, 3.586, -2.781], [1.553, 6.276, -2.781], [-4.659, 2.69, -2.193], [-3.106, 5.38, -2.193], [-1.553, 2.69, -2.193], [0.0, 5.38, -2.193], [0.0, 0.0, -2.193], [1.553, 2.69, -2.193], [3.106, 5.38, -2.193], [-4.659, 2.69, -0.294], [-3.106, 5.38, -0.294], [-1.553, 2.69, -0.294], [0.0, 5.38, -0.294], [0.0, 0.0, -0.294], [1.553, 2.69, -0.294], [3.106, 5.38, -0.294], [-6.212, 3.586, 0.294], [3.106, 3.586, 0.294], [-3.106, 3.586, 0.294], [-1.553, 6.276, 0.294], [-1.553, 0.897, 0.294], [0.0, 3.586, 0.294], [1.553, 6.276, 0.294], [-6.212, 3.586, 2.193], [3.106, 3.586, 2.193], [-3.106, 3.586, 2.193], [-1.553, 6.276, 2.193], [-1.553, 0.897, 2.193], [0.0, 3.586, 2.193], [1.553, 6.276, 2.193], [-4.659, 2.69, 2.781], [-3.106, 5.38, 2.781], [-1.553, 2.69, 2.781], [0.0, 5.38, 2.781], [0.0, 0.0, 2.781], [1.553, 2.69, 2.781], [3.106, 5.38, 2.781], [-4.654, 2.694, 4.676], [-3.108, 5.381, 4.682], [-1.553, 2.691, 4.685], [0.001, 5.377, 4.681], [-0.002, 0.003, 4.682], [1.556, 2.693, 4.678], [3.108, 5.378, 4.679], [-6.206, 3.59, 5.262], [3.105, 3.588, 5.282], [-3.106, 3.591, 5.278], [-1.553, 6.276, 5.263], [-1.558, 0.898, 5.273], [0.004, 3.582, 5.275], [1.556, 6.28, 5.261], [1.562, 6.278, 7.151], [-1.557, 6.278, 7.157], [-6.202, 3.598, 7.153], [-1.57, 0.906, 7.177], [0.007, 3.567, 7.18], [-3.098, 3.6, 7.185], [3.105, 3.586, 7.192], [0.008, 0.013, 7.712], [0.009, 5.382, 7.719], [-1.556, 2.694, 7.766], [-4.661, 2.688, 7.76], [-3.1, 5.393, 7.777], [3.091, 5.381, 7.779], [1.561, 2.677, 7.794], [-0.004, 5.345, 9.58], [-0.018, 0.029, 9.576], [-4.626, 2.703, 9.642], [-1.557, 2.686, 9.69], [-3.076, 5.405, 9.703], [3.083, 5.378, 9.7], [1.564, 2.674, 9.728], [-1.55, 0.885, 10.21], [-0.008, 3.598, 10.227], [-1.514, 6.319, 10.224], [-3.099, 3.602, 10.257], [3.12, 3.585, 10.283], [1.524, 6.287, 10.325], [-6.211, 3.544, 10.324], [-0.166, 7.0, 11.963], [2.943, 3.507, 12.213], [1.328, 1.436, 12.266], [2.155, 6.046, 12.293], [4.774, 5.627, 12.398], [-3.623, 3.668, 12.469], [0.249, 3.855, 12.484], [2.702, 4.76, 14.272], [2.008, 2.502, 14.287], [-2.751, 1.656, 14.302], [-3.463, 5.717, 14.34], [-0.369, 2.037, 14.336], [-1.159, 6.062, 14.393], [-6.603, 2.965, 14.399], [1.156, 6.549, 14.418], [-1.874, 3.851, 14.513], [0.457, 4.312, 15.815], [-4.277, 3.435, 15.796], [5.051, 5.216, 15.759], [0.936, 1.644, 16.515], [2.491, 6.122, 16.503], [-2.192, 5.225, 16.536], [-0.12, 7.008, 17.239], [3.015, 3.431, 17.26], [-1.662, 2.534, 17.242], [-5.538, 3.876, 18.646], [3.777, 5.675, 18.644], [-0.88, 4.771, 18.65], [0.676, 2.98, 18.67], [-3.992, 2.082, 18.656], [-2.437, 6.563, 18.672], [-0.105, 0.743, 18.636], [1.446, 5.219, 18.646], [-3.214, 4.322, 18.667], [0.411, 4.329, 20.675], [-4.25, 3.431, 20.682], [5.068, 5.237, 20.647], [-0.117, 7.014, 20.672], [3.008, 3.438, 20.684], [-1.653, 2.521, 20.675], [0.971, 1.638, 20.684], [2.451, 6.132, 20.683], [-2.174, 5.173, 20.69], [-0.883, 4.77, 22.714], [-5.536, 3.884, 22.736], [3.77, 5.673, 22.652], [1.443, 5.228, 22.715], [-3.209, 4.324, 22.736], [-0.1, 0.746, 22.647], [0.681, 2.985, 22.7], [-3.995, 2.087, 22.712], [-2.433, 6.564, 22.638]]}}], "notes_on_the_results": {"notes": ["the search could add or remove atoms at the chemical potentials given, as if from a reservoir, and the interface energy includes what that gained; had the two crystals been their only source, with pure elements left over, the same cells would give 1.88 J/m², or less if those elements reacted in turn"]}, "run_times": ["structure search with the learned potential PET-MAD, 2 runs (196 to 278 atoms): 709 to 1,243 s each on 16 vCPUs (AMD EPYC, Intel Xeon).", "r²SCAN relaxation in our DFT code (196 atoms): 335 s on 16 vCPUs (AMD EPYC).", "r²SCAN single point in our DFT code (196 atoms): 2,617 s on 16 vCPUs (AMD EPYC)."]}